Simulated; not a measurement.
{"formula": "HfRuI6", "space_group": "P-31m", "property": "refractive index and optical absorption", "method": {"name": "r²SCAN+rVV10 by independent particles, moved to HSE06's gap, without excitons, local fields, phonons or spin–orbit coupling", "program": "dft", "known_error": "In our tests on 54 crystals with direct gaps over 1.2 eV, it missed the refractive index measured below the gap by 3% on average, while Abbe numbers were about a quarter too high, and absorption near the edge was often only half the measured."}, "notes": ["Local fields would lower the index and the absorption most for light polarised perpendicular to its chains. If p, d or f levels of I form a band edge, spin–orbit coupling mixes them, which can brighten a weak or forbidden transition, though not one that parity forbids.", "The onsets share the error of HSE06's gap. In our tests on 13 compounds of Ru, Rh or Os without moments, to which it gave under 2.3 eV, HSE06's gap was always wider than the measured one, by 0.35 eV on average.", "The remaining notes are on the crystal's structure and ground state.", "The gap of a halide in r²SCAN+rVV10 is typically 25 to 35% too narrow, by our tests."], "caution": "Some of these results are doubtful; see the notes after them.", "values": {"refractive_index_at_long_wavelengths": 2.4, "electronic_permittivity": 5.75, "refractive_index_at_589_nm": 2.59, "refractive_index_at_589_nm_by_polarisation": {"across c": 2.46, "along c": 2.84}, "birefringence_at_long_wavelengths": 0.259, "birefringence_at_589_nm": 0.373, "abbe_number": null, "onset_of_direct_absorption_at_1_per_μm_eV": 2.73, "onset_above_band_gap_eV": 0.43, "onset_of_direct_absorption_at_10_per_μm_eV": 2.89, "direct_absorption_at_589_nm_per_μm": 0, "efficiency_of_an_ideal_solar_cell_0.5_μm_thick_by_direct_absorption_percent": 7.0}, "structure": {"cell": {"a": 7.142, "c": 6.456}, "sites": [["Hf", "1a", 0, 0, 0], ["Ru", "1b", 0, 0, 0.5], ["I", "6k", 0.3163, 0, 0.2629]], "relaxed_in": "r²SCAN+rVV10", "starting_structure": "a guess, made by putting other elements into another crystal's structure, and relaxing or resizing it with learned potentials"}, "ground_state": {"method": "r²SCAN+rVV10", "program": "dft", "energy_above_hull_meV_per_atom": 0, "magnetic_order": "none"}, "notes_on_the_results": {"notes": ["Every transition is moved up by 1.10 eV, which makes the least direct gap 2.53 eV, as in HSE06. The band gap in HSE06 is 2.29 eV, and without phonons nothing is absorbed between the two.", "The transition across r²SCAN+rVV10's least direct gap, at M, is forbidden or nearly so: its Kane energy 2|p|²/m is under 0.01 eV. The first transition at that point whose mean Kane energy is 1 eV or more lies 2.11 eV higher.", "The polarisations' onsets lie close together: their spread, from where one reaches 1 per μm to where all do, is 0.02 eV.", "Up to 10 eV, the mean ε₂, smoothed by 0.1 eV, has 6 peaks, of which the lowest in energy and the most prominent are 4.8 at 3.4 eV, 7.4 at 4.6 eV, 5.8 at 8.1 eV and 5.9 at 9.5 eV.", "The mean index rises by 0.2324 from 656 to 486 nm, for an Abbe number of 6.9, which doesn't count, since the crystal absorbs at or near those wavelengths.", "Sunlight (AM1.5G) offers 9.1 mA/cm² above the band gap of 2.29 eV, of which a film 500 nm thick on a mirror, with no reflection at its front, absorbs 3.9 by direct transitions. With only the radiative loss of a perfect absorber with that gap, a film's efficiency would be 7.0%.", "Spin–orbit coupling, which is left out, narrows the least direct gap by 0.13 eV, and may move the onsets by as much."]}, "run_times": {"this_property": ["HSE06 single point with band energies (8 atoms, 80 k-points, bands at 3 k-points): 51 s on 16 vCPUs (Intel Xeon).", "r²SCAN+rVV10 single point with independent-particle optics (8 atoms, 80 k-points, 131 bands, k·p interpolation between the k-points): 51 s on 4 vCPUs (Intel Xeon).", "r²SCAN+rVV10 single point with independent-particle optics (8 atoms, 80 k-points, 1 k-point for the optics, 25 empty bands): 29 s on 4 vCPUs (Intel Xeon).", "Together these used 19 vCPU-minutes."]}}